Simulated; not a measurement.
{"formula": "Na4SrSi3O9", "space_group": "R32", "property": "infrared spectrum", "method": {"name": "r²SCAN, from the harmonic vibrations at Γ and the Born charges", "program": "dft", "known_error": "In our tests of r²SCAN on 200 measured infrared and Raman lines of 41 crystals, half of the frequencies were within 1.6% and nine in ten within 7%, soft ones worst, but no intensity was compared with a measurement."}, "notes": ["By symmetry, the optical modes are 6A1, seen in Raman spectra alone; 10A2, seen in infrared spectra alone; and 16E, seen in both Raman and infrared spectra.", "Only a few kinds of bond are examined in naming a mode's motion, so it may also stretch others.", "The lines are at their harmonic, transverse frequencies, and a negative one is imaginary. Stability away from Γ wasn't calculated. Intensities are areas, averaged over directions and for a mole of the formula as it's written. A relative one has the largest as 100, and is null where symmetry forbids the line. Brackets give the direction of the field that is absorbed. Only the main shares of the kinetic energy are given.", "The remaining notes are on the crystal's structure and ground state.", "The gap in r²SCAN is typically 20 to 30% too narrow, by our tests."], "caution": "Some of these results are doubtful; see the notes after them.", "values": {"infrared_active_lines": 26, "strongest_line_cm-1": null, "as_calculated_for_the_unstable_structure": {"strongest_line_cm-1": 1070, "its_intensity_km_per_mol": 2004, "total_intensity_km_per_mol": 9151, "highest_polar_longitudinal_frequency_cm-1": 1137, "lines": [{"frequency_cm-1": -75, "symmetry": "A2 (∥ c)", "relative_intensity": 2, "raman_active": false, "kinetic_energy": "O 60%, Na 36%"}, {"frequency_cm-1": 26, "symmetry": "A2 (∥ c)", "relative_intensity": 12, "raman_active": false, "kinetic_energy": "Na 54%, O 39%"}, {"frequency_cm-1": 37, "symmetry": "E (⊥ c)", "relative_intensity": 1, "raman_active": true, "kinetic_energy": "O 60%, Na 35%"}, {"frequency_cm-1": 50, "symmetry": "E (⊥ c)", "relative_intensity": 1, "raman_active": true, "kinetic_energy": "Na 62%, O 36%"}, {"frequency_cm-1": 115, "symmetry": "E (⊥ c)", "relative_intensity": 0, "raman_active": true, "kinetic_energy": "Na 45%, O 41%"}, {"frequency_cm-1": 135, "symmetry": "A2 (∥ c)", "relative_intensity": 13, "raman_active": false, "kinetic_energy": "Sr 52%, O 29%"}, {"frequency_cm-1": 146, "symmetry": "E (⊥ c)", "relative_intensity": 4, "raman_active": true, "kinetic_energy": "Sr 49%, Na 43%"}, {"frequency_cm-1": 169, "symmetry": "A2 (∥ c)", "relative_intensity": 0, "raman_active": false, "kinetic_energy": "O 45%, Na 44%"}, {"frequency_cm-1": 179, "symmetry": "A1", "relative_intensity": null, "raman_active": true, "kinetic_energy": "Na 86%"}, {"frequency_cm-1": 196, "symmetry": "E (⊥ c)", "relative_intensity": 19, "raman_active": true, "kinetic_energy": "Na 45%, O 35%"}, {"frequency_cm-1": 209, "symmetry": "E (⊥ c)", "relative_intensity": 18, "raman_active": true, "kinetic_energy": "Na 51%, O 41%"}, {"frequency_cm-1": 224, "symmetry": "E (⊥ c)", "relative_intensity": 4, "raman_active": true, "kinetic_energy": "Na 62%, O 24%"}, {"frequency_cm-1": 225, "symmetry": "A2 (∥ c)", "relative_intensity": 1, "raman_active": false, "kinetic_energy": "Na 75%, Sr 17%"}, {"frequency_cm-1": 229, "symmetry": "A1", "relative_intensity": null, "raman_active": true, "kinetic_energy": "O 91%"}, {"frequency_cm-1": 251, "symmetry": "A2 (∥ c)", "relative_intensity": 2, "raman_active": false, "kinetic_energy": "Na 51%, O 33%, Si 16%"}, {"frequency_cm-1": 299, "symmetry": "E (⊥ c)", "relative_intensity": 3, "raman_active": true, "kinetic_energy": "O 88%"}, {"frequency_cm-1": 331, "symmetry": "E (⊥ c)", "relative_intensity": 3, "raman_active": true, "kinetic_energy": "O 83%"}, {"frequency_cm-1": 341, "symmetry": "A1", "relative_intensity": null, "raman_active": true, "kinetic_energy": "O 83%"}, {"frequency_cm-1": 347, "symmetry": "E (⊥ c)", "relative_intensity": 0, "raman_active": true, "kinetic_energy": "O 74%"}, {"frequency_cm-1": 427, "symmetry": "E (⊥ c)", "relative_intensity": 27, "raman_active": true, "kinetic_energy": "O 68%, Si 30%"}, {"frequency_cm-1": 436, "symmetry": "A1", "relative_intensity": null, "raman_active": true, "kinetic_energy": "O 100%"}, {"frequency_cm-1": 440, "symmetry": "A2 (∥ c)", "relative_intensity": 42, "raman_active": false, "kinetic_energy": "Si 50%, O 49%"}, {"frequency_cm-1": 471, "symmetry": "A2 (∥ c)", "relative_intensity": 0, "raman_active": false, "kinetic_energy": "O 66%, Si 22%"}, {"frequency_cm-1": 506, "symmetry": "E (⊥ c)", "relative_intensity": 24, "raman_active": true, "kinetic_energy": "O 73%, Si 22%"}, {"frequency_cm-1": 569, "symmetry": "A1", "relative_intensity": null, "raman_active": true, "kinetic_energy": "Si 52%, O 46%"}, {"frequency_cm-1": 656, "symmetry": "E (⊥ c)", "relative_intensity": 9, "raman_active": true, "kinetic_energy": "Si 75%, O 24%"}, {"frequency_cm-1": 917, "symmetry": "E (⊥ c)", "relative_intensity": 54, "raman_active": true, "kinetic_energy": "O 73%, Si 27%", "motion": "stretches Si–O"}, {"frequency_cm-1": 970, "symmetry": "A2 (∥ c)", "relative_intensity": 73, "raman_active": false, "kinetic_energy": "O 83%, Si 17%", "motion": "stretches Si–O"}, {"frequency_cm-1": 974, "symmetry": "A1", "relative_intensity": null, "raman_active": true, "kinetic_energy": "O 69%, Si 31%", "motion": "stretches Si–O"}, {"frequency_cm-1": 1053, "symmetry": "E (⊥ c)", "relative_intensity": 36, "raman_active": true, "kinetic_energy": "O 56%, Si 44%", "motion": "stretches Si–O"}, {"frequency_cm-1": 1055, "symmetry": "A2 (∥ c)", "relative_intensity": 8, "raman_active": false, "kinetic_energy": "O 53%, Si 47%", "motion": "stretches Si–O"}, {"frequency_cm-1": 1070, "symmetry": "E (⊥ c)", "relative_intensity": 100, "raman_active": true, "kinetic_energy": "O 85%, Si 15%", "motion": "stretches Si–O"}]}}, "structure": {"cell": {"a": 10.779, "c": 6.557}, "sites": [["Na", "3a", 0, 0, 0], ["Na", "9e", 0.4802, 0, 0.5], ["Sr", "3b", 0, 0, 0.5], ["Si", "9d", 0.5339, 0, 0], ["O", "9e", 0.7404, 0, 0.5], ["O", "18f", 0.0634, 0.2022, 0.2309]], "relaxed_in": "r²SCAN", "starting_structure": "a calculated one from the Materials Project"}, "ground_state": {"method": "r²SCAN", "program": "dft", "energy_above_hull_meV_per_atom": 36, "magnetic_order": "none"}, "notes_on_the_results": {"notes": ["No line or strength counts as a value, since the structure is unstable.", "The Born charges, as means over directions and each element's atoms, are 1.10 for Na, 2.36 for Sr, 2.95 for Si and −1.74 for O. A line's dipole needn't follow from the mean Born charges, since their principal values run from −3.21 to −1.06 for O.", "An imaginary frequency means that in r²SCAN the crystal would distort along that vibration. Moving the atoms along the vibration at 75i cm⁻¹ would lower the space group to R3."]}, "run_times": {"this_property": ["r²SCAN DFPT Γ-point phonons, permittivity and Born charges with their ground state (17 atoms, 54 k-points, further k-points of its own for the field's response): 30 s on 16 vCPUs (AMD EPYC)."]}}